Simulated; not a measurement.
{"formula": "MgPd2Al2", "space_group": "P4/mbm", "property": "orbital make-up of the electronic states", "method": {"name": "r²SCAN, with Löwdin's projections of the states", "program": "our DFT code", "known_error": "In our tests on 61 crystals, our DFT code and VASP agreed within 0.05 eV on a centre and 1 point on a share nine times in ten, but another choice of orbitals often changes a share by 10 to 60% of itself, and typically moves a centre by 0.1 eV, or by 0.3 for an early metal's d and 0.7 for a metal's p."}, "notes": ["Our DFT code projects the states on free atoms' orbitals, made orthogonal by Löwdin's method, and our own script averages over energy, so counts and shares are approximate.", "A shell's centre is the mean energy of the middle 80% of its filled states, over all its element's atoms, and its marks are the means around their 10% and 90% points. Its count includes its share of the bonds, so a formally empty shell has one too.", "Energies are from the Fermi level, and states are counted down to −12 eV, or −17 for Al 3p. A shell may have gaps between its marks, so its centre is a mean and needn't be a level. Weight in a distant band can pull a mark far out, and the centre too.", "Densities of states are of both spins, and are converged to about 5%, except beside narrow peaks and in dips. Those at the Fermi level are averaged over about 0.1 eV, so beside a steep edge they take in its tail.", "The rest of the states lies in shells that aren't named, such as most elements' outer s, or in no orbital, as between the atoms. Most metals' empty p shells aren't projected on, so their neighbours' counts and shares take in part of that weight."], "structure": {"cell": {"a": 7.223, "c": 3.012}, "sites": [["Mg", "2a", 0, 0, 0], ["Pd", "4g", 0.1479, 0.6479, 0], ["Al", "4h", 0.3533, 0.8533, 0.5]], "relaxed_in": "r²SCAN", "starting_structure": "a calculated one from the Alexandria database"}, "values": {"filled_shells": {"Pd 4d": {"electrons_per_atom": 9.4, "centre_eV": -4.19, "lower_mark_eV": -5.8, "upper_mark_eV": -2.7}, "Al 3p": {"electrons_per_atom": 2.5, "centre_eV": -3.81, "lower_mark_eV": -7.3, "upper_mark_eV": -0.8}}, "states_at_the_fermi_level_per_eV_per_atom": 0.21, "mean_states_per_eV_per_atom_in_ranges_from_the_fermi_level": {"−1.5 to 0 eV": 0.3, "−0.3 to 0 eV": 0.2, "0 to 0.3 eV": 0.21, "0 to 1.5 eV": 0.23}, "shares_at_the_fermi_level_percent": {"Al 3p": 49, "Pd 4d": 22, "the rest": 29}, "states_at_the_fermi_level_per_eV_per_atom_of_its_element": {"Pd 4d": 0.12, "Al 3p": 0.26}}, "ground_state": {"method": "r²SCAN", "program": "our DFT code", "energy_above_hull_meV_per_atom": 35, "magnetic_order": "none"}, "notes_on_the_results": {"notes": ["Within 1.5 eV of the Fermi level the density of states, per eV and atom and averaged over about 0.1 eV, is highest (0.44) at −0.95 eV. Within 1.5 eV of the Fermi level it is lowest (0.17) at +0.70 eV."]}, "run_times": {"this_property": ["Our DFT code, r²SCAN single point with density of states (10 atoms, 300 k-points, 1,782-point k-mesh for the density of states): 12 s on 16 vCPUs (AMD EPYC)."]}}